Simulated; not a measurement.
{"formula": "MgNiCo5O12", "space_group": "P1", "property": "band gap and magnetic moments under pressure", "method": {"name": "r²SCAN+U+rVV10 (U = 2.4 eV on Ni and 2.3 eV on Co), from cells of slightly less and more volume with the shape and atoms relaxed, at 0 K", "program": "dft", "known_error": "In our tests of r²SCAN on nine mostly stiff crystals without moments, the gap's dE/d ln V was on average 1.0 eV from the measured one and its dE/dP 7 meV per GPa, though a soft crystal's error per GPa can be many times that, and those tests say nothing of a magnet's slopes."}, "notes": ["Its molecules, chains or layers are only weakly bound to one another, so the modulus, and any slope per GPa, is rough.", "The remaining notes are on the crystal's structure and ground state.", "In our tests on oxides, the gap in r²SCAN with a U missed measured ones by 0.5 eV on average, and was about as often too wide as too narrow.", "r²SCAN+U+rVV10 can choose the wrong magnetic order, or give one to a crystal that really has none."], "caution": "The crystal's structure or ground state is in some doubt; see the notes after the results.", "structure": {"cell": {"a": 4.825, "b": 4.826, "c": 9.331, "alpha": 85.14, "beta": 80.11, "gamma": 60}, "sites": [["Mg", "1a", 0.0889, -0.1592, 0.0021], ["Ni", "1a", 0.1809, 0.8394, 0.7259], ["Co", "1a", 0.0018, 0.1722, 0.2628], ["Co", "1a", 0.3357, 0.5032, 0.2659], ["Co", "1a", 0.5101, 0.1728, 0.7386], ["Co", "1a", 0.6658, 0.8381, 0.2659], ["Co", "1a", 0.844, 0.5061, 0.7367], ["O", "1a", 0.0385, 0.5167, 0.1531], ["O", "1a", -0.0322, 0.8362, 0.3649], ["O", "1a", 0.1394, 0.1588, 0.8436], ["O", "1a", 0.2085, 0.4998, 0.6334], ["O", "1a", 0.3656, 0.8333, 0.1539], ["O", "1a", 0.305, 0.1706, 0.3638], ["O", "1a", 0.4608, 0.5231, 0.8434], ["O", "1a", 0.5546, 0.8357, 0.6334], ["O", "1a", 0.6312, 0.5076, 0.3638], ["O", "1a", 0.7107, 0.1606, 0.1539], ["O", "1a", 0.8726, 0.1817, 0.6331], ["O", "1a", 0.8252, 0.8373, 0.8434]], "relaxed_in": "r²SCAN+U+rVV10 (U = 2.4 eV on Ni and 2.3 eV on Co)", "starting_structure": "a calculated one from the Materials Project"}, "values": {"gap_slope_with_pressure_meV_per_GPa": -24.7, "gap_slope_with_log_volume_eV": 1.81, "least_direct_gap_slope_with_log_volume_eV": null, "log_moment_slope_with_log_volume": 0.79, "hydrostatic_bulk_modulus_GPa": 73.2}, "ground_state": {"method": "r²SCAN+U+rVV10", "program": "dft", "energy_above_hull_meV_per_atom": 136, "band_gap_eV": 1.47, "magnetic_order": "antiferromagnetic"}, "notes_on_the_results": {"notes": ["With 2% less and more volume (steps of 0.02 in ln V), and the shape and atoms relaxed, in the same magnetic order, the pressure changes by +1.68 and −1.24 GPa, which is a bulk modulus of 73.2 GPa. Each 1% of volume changes a by 0.11%, b by 0.10% and c by 0.77%, and the angles too.", "The r²SCAN+U+rVV10 gap changes by −38 meV when squeezed and by +34 meV when stretched, so dE/d ln V is 1.81 eV and dE/dP is −24.7 meV per GPa.", "The least direct gap is given no slope, since the cell folds the bands of a smaller one.", "The integral of the spin density's size, which is 0.24 μB per atom, changes by −1.62% when squeezed and by +1.53% when stretched, so d ln m/d ln V is 0.79.", "The remaining notes are on the crystal's structure and ground state.", "The crystal's relaxation moved far from the starting structure.", "The crystal's structure is within 0.1 Å of space group Cm."]}, "run_times": {"this_property": ["r²SCAN+U+rVV10 relaxation in a fixed cell, 11 runs (38 atoms, 112 k-points, spin-polarised): from 95 s (1 step) to 12 min (6 steps) on 16 vCPUs (Intel Xeon), summing to 73 min.", "r²SCAN+U+rVV10 single point with band energies, 3 runs (38 atoms, 112 k-points, bands at 80 k-points, spin-polarised): 3.0 to 4.9 min each on 16 vCPUs (Intel Xeon), summing to 13 min.", "Together these used 23 vCPU-hours."]}}